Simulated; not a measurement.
{"material": "amorphous Co₈₆B₇Zr₇", "nominal_atomic_percent": {"B": 7.0, "Co": 86.0, "Zr": 7.0}, "how_its_cells_were_made": "The learned potential PET-OMat-S 1.0 cooled 4 melts of about 100 atoms (starting temperature 2500 to 2600 K) at 67 to 73 K/ps, with its pressure corrected to DFT's, to 45% of their starting temperature, and then to 300 K in a few ps. VASP, in r²SCAN at one k-point, with collinear spin from a ferromagnetic start, then relaxed each glass's atoms and volume at 0 K. So fast a quench leaves more disorder than a real glass has, and the composition may really crystallise or unmix.", "cell": "Number 3 of 4. One cell's values scatter about the glass's.", "atoms_in_the_cell": {"B": 7, "Co": 85, "Zr": 7}, "structure": {"method": "A learned potential's quench, relaxed in r²SCAN by VASP.", "cubic_cell_side_angstrom": 10.38, "positions_angstrom": {"B": [[4.65, 6.42, 2.25], [3.96, 7.38, 5.58], [3.6, 1.86, 4.9], [7.79, 1.29, 4.69], [0.4, 5.98, 5.21], [6.55, 2.67, 6.66], [7.25, 5.29, 3.92]], "Co": [[9.26, 7.45, 5.14], [5.76, 4.31, 2.67], [0.04, 3.16, 2.72], [4.07, 10.36, 3.7], [3.84, 0.25, 6.16], [7.28, 7.82, 4.13], [1.21, 7.61, 8.51], [9.26, 9.01, 3.13], [6.76, 10.17, 3.63], [2.33, 6.59, 1.7], [0.08, 9.7, 5.1], [4.24, 2.92, 1.27], [5.15, 1.29, 9.82], [5.82, 1.32, 5.31], [0.96, 5.35, 3.18], [3.44, 7.7, 3.42], [8.23, 6.25, 0.43], [2.77, 2.72, 9.71], [9.99, 5.68, 9.19], [7.83, 0.25, 1.62], [9.74, 0.91, 2.96], [2.52, 2.08, 6.88], [9.05, 2.2, 0.96], [7.39, 5.87, 5.81], [3.12, 7.33, 9.84], [3.72, 8.64, 7.42], [4.92, 3.6, 9.45], [9.28, 4.81, 4.41], [1.77, 0.9, 4.83], [2.02, 3.96, 1.42], [8.12, 9.79, 5.48], [3.3, 0.59, 8.48], [10.24, 5.09, 1.17], [2.49, 6.16, 5.03], [7.81, 8.32, 1.51], [5.56, 8.48, 2.58], [4.71, 5.84, 8.88], [1.95, 5.28, 9.61], [7.77, 0.62, 9.74], [9.85, 10.24, 0.48], [0.96, 3.45, 8.0], [1.01, 5.52, 7.11], [6.35, 4.87, 0.32], [8.18, 4.29, 2.17], [0.19, 1.57, 6.67], [9.52, 2.34, 4.75], [5.4, 0.59, 1.79], [9.33, 1.98, 8.79], [6.23, 9.48, 0.22], [7.28, 3.41, 4.9], [6.09, 4.46, 7.56], [8.17, 1.51, 6.62], [0.37, 3.37, 10.16], [0.85, 7.58, 3.76], [4.97, 2.28, 3.37], [6.67, 2.56, 0.76], [1.1, 1.18, 8.99], [6.74, 6.36, 2.27], [7.4, 8.04, 6.81], [1.77, 9.51, 9.85], [1.07, 1.54, 1.02], [0.97, 7.79, 6.26], [3.42, 4.91, 3.15], [5.56, 7.2, 0.42], [5.44, 6.72, 6.73], [8.42, 4.01, 9.93], [1.65, 10.02, 7.08], [4.0, 5.24, 0.71], [3.26, 4.21, 7.74], [9.08, 6.58, 2.82], [7.36, 6.15, 8.53], [5.77, 7.95, 8.63], [3.05, 6.49, 7.36], [3.67, 8.78, 1.34], [2.59, 8.92, 5.12], [7.38, 2.12, 2.94], [6.98, 2.56, 8.69], [2.59, 2.1, 2.9], [5.32, 8.87, 5.25], [4.23, 9.35, 9.63], [4.74, 2.24, 7.51], [7.98, 8.31, 9.47], [5.27, 6.4, 4.23], [9.35, 6.89, 7.38], [3.25, 0.7, 0.77]], "Zr": [[8.9, 4.1, 7.05], [4.72, 4.12, 5.41], [6.2, 10.33, 7.65], [0.14, 7.66, 0.65], [1.49, 3.65, 5.12], [9.61, 9.63, 7.99], [1.56, 9.76, 2.58]]}}, "density": {"method": "The volume that VASP's r²SCAN gave after the learned potential's quench.", "known_error": "Against 31 measured amorphous metals it was 3% high on average, and its root-mean-square error in a change was 9%.", "g_per_cm3": 8.5}}